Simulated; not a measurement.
{"formula": "La2GeS", "space_group": "I4_1/amd", "property": "plasma frequency and Fermi velocity", "method": {"name": "r²SCAN+rVV10", "program": "The DFT code and BoltzTraP2 26.3.1", "known_error": "In our tests on 28 metals, its plasma frequencies missed the measured ones by 13% in the median and were mostly too high, most of all in the magnets Fe and FeSn, at 1.7 and 2.6 times the measured."}, "notes": ["BoltzTraP2 interpolated the bands from 1590 irreducible k-points. The sums over the Fermi surface are at 300 K, without spin–orbit coupling. The plasma frequency is Drude's, unscreened. All electrons are taken to have one mean free path λ, which isn't calculated. Correlations that make electrons heavier are left out."], "caution": "Some of these results are doubtful; see the notes after them.", "structure": {"origin_choice": 2, "cell": {"a": 6.062, "c": 12.199}, "sites": [["La", "8e", 0, 0.25, 0.1268], ["Ge", "4a", 0, 0.75, 0.125], ["S", "4b", 0, 0.25, 0.375]], "relaxed_in": "r²SCAN+rVV10", "starting_structure": "a calculated one from the Alexandria database"}, "values": {"plasma_frequency_eV": 1.28, "rms_fermi_velocity_1e5_m_per_s": 2.94, "resistivity_times_mean_free_path_1e-16_ohm_m2": 97.9, "lowest_plasma_frequency_eV": 1.28, "highest_plasma_frequency_eV": 1.3, "resistivity_times_mean_free_path_along_best_axis_1e-16_ohm_m2": 94.7, "resistivity_times_mean_free_path_along_worst_axis_1e-16_ohm_m2": 99.6}, "ground_state": {"method": "r²SCAN+rVV10", "program": "dft", "energy_above_hull_meV_per_atom": 0, "magnetic_order": "none"}, "notes_on_the_results": {"notes": ["The plasma frequency is 1.28 eV in the ab plane and 1.30 along c, with a root mean square of 1.28. On their own k-mesh, these sums have 0.20 states per eV and atom at the Fermi level.", "The resistivity times λ is 99.6 × 10⁻¹⁶ Ω m² in the ab plane and 94.7 along c, with a harmonic mean of 97.9.", "In this method it has few carriers, whose number rests on a slight overlap of the bands, so these figures are only rough."]}, "run_times": {"this_property": ["r²SCAN+rVV10 single point with band energies (8 atoms, 200 k-points, bands at 46 k-points): 18 s on 4 vCPUs (AMD EPYC).", "r²SCAN+rVV10 single point with band energies, 8 runs (8 atoms, 200 k-points): from 9 s (bands at 100 k-points) to 35 s (bands at 1,590 k-points) on 16 vCPUs (AMD EPYC), summing to 2.4 min.", "BoltzTraP2, band interpolation and Boltzmann transport, 5 runs (8 atoms): from 5 s (7 bands, 46 irreducible k-points) to 28 s (8 bands, 1,590 irreducible k-points) on 4 vCPUs (AMD EPYC), summing to 49 s.", "Together these used 42 vCPU-minutes."]}}